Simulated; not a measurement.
{"formula": "C2H4CdIN5", "space_group": "P2_1/c", "property": "effective masses", "method": {"name": "r²SCAN+rVV10 without spin–orbit coupling or phonons, as the bare bands' conductivity masses, averaged over each edge's carriers at 300 K", "program": "The DFT code and BoltzTraP2 26.3.1", "known_error": "We have no test on bands as narrow as its holes', whose masses depend strongly on the functional, and whose real carriers often hop as small polarons, while in our tests the electrons' masses of 12 semiconductors were 8% off HSE06's."}, "notes": ["The layers lie in the bc plane.", "A carrier's mass is the harmonic mean over directions.", "The distance to the next band is the least at one k-point, among the states within 0.1 eV of the edge.", "Spin–orbit coupling on its heavy atoms can change the masses markedly.", "Coordinates of k are in the reciprocal axes of the conventional cell.", "The remaining notes are on the crystal's structure and ground state.", "The gap in r²SCAN+rVV10 is typically 20 to 30% too narrow, by our tests."], "values": {"electron_mass_mₑ": 0.83, "electron_masses_by_direction_mₑ": {"at 18° from a": 0.58, "along b": 0.83, "at 18° from the normal to the ab plane": 1.4}, "electron_mass_within_layers_mₑ": 0.88, "electron_density_of_states_mass_mₑ": 0.87, "effective_density_of_conduction_states_at_300_K_per_cm3": 2e+19, "conduction_bottom_at": "Γ", "distance_to_the_next_conduction_band_eV": 0.51, "hole_mass_mₑ": 5.2, "hole_masses_by_direction_mₑ": {"at 12° from [101]": 2.5, "at 13° from [10−1]": 8.4, "along b": 15}, "hole_mass_within_layers_mₑ": 6.7, "hole_density_of_states_mass_mₑ": 9.2, "effective_density_of_valence_states_at_300_K_per_cm3": 7e+20, "valence_top_at": "near k = (0.39, 0, 0.22)", "distance_to_the_next_valence_band_eV": 0.0}, "structure": {"cell": {"a": 7.044, "b": 9.802, "c": 10.692, "beta": 108.94}, "sites": [["Cd", "4e", 0.2129, 0.0744, 0.1421], ["C", "4e", 0.0243, 0.6649, 0.7732], ["C", "4e", 0.1901, 0.2411, 0.3924], ["N", "4e", 0.0432, 0.6047, 0.6665], ["N", "4e", 0.098, 0.1663, 0.9423], ["N", "4e", 0.1173, 0.2357, 0.2594], ["N", "4e", 0.1358, 0.6359, 0.8992], ["N", "4e", 0.3361, 0.1529, 0.4648], ["H", "4e", 0.091, 0.6788, 0.9708], ["H", "4e", 0.1987, 0.5418, 0.9207], ["H", "4e", 0.3898, 0.1743, 0.563], ["H", "4e", 0.4514, 0.1427, 0.4275], ["I", "4e", 0.3791, 0.5678, 0.2678]], "relaxed_in": "r²SCAN+rVV10", "starting_structure": "a measured one from the Crystallography Open Database"}, "ground_state": {"method": "r²SCAN+rVV10", "program": "dft", "energy_above_hull_meV_per_atom": 71, "magnetic_order": "none"}, "run_times": {"this_property": ["r²SCAN+rVV10 single point with band energies, 6 runs (52 atoms, 20 k-points): from 21 s (bands at 28 k-points) to 2.2 min (bands at 320 k-points) on 16 vCPUs (AMD EPYC), summing to 6.3 min.", "BoltzTraP2, band interpolation and Boltzmann transport (52 atoms, 6 bands, 465 irreducible k-points): 8 s on 4 vCPUs (Intel Xeon).", "Together these used 1.7 vCPU-hours."]}}